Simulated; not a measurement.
{"formula": "Ba3(AsO4)2", "space_group": "R-3m", "property": "point defect", "of": {"defect": "Mo on As's site"}, "method": {"name": "DD-RSH-CAM supercell at one k-point, with the atoms held where r²SCAN left them after a search in PBEsol, and corrected for its size", "program": "VASP 6.6.1, with our DFT code for the band gap and the permittivities, and pydefect 0.10.1 for the correction", "known_error": "Seventeen donors' levels were 0.19 eV from measured ones on average, but the six deeper than 0.1 eV were 0.4 off and the worst 1.7."}, "notes": ["Charges from +1 to −1 were calculated, in a supercell of 52 atoms whose images lie 9.7 Å apart. There, at one mean-value k-point, away from Γ, VASP relaxed twelve defect structures with PBEsol, and then, with r²SCAN, the best at each charge that the defect held. A relaxation stops, often at its first step in the second functional, once it is predicted to gain under 4 meV more in the first or 8 meV in the second, and that gain is counted. One that runs out of steps may have up to 50 meV left. The size correction (after Kumagai and Oba) uses a static permittivity of 10 to 23 by axis.", "VASP then ran DD-RSH-CAM on three of the defect's structures and on the perfect cell, with the atoms held. Those are the states that were stable in r²SCAN or might become so, with any other spin that lay lowest in PBEsol but that neither of the two could hold, and the hybrid hasn't tested any other charge. The valence-band top is the perfect cell's highest level, moved by r²SCAN's step from its k-point to the true top, and the gap of 8.3 eV is DD-RSH-CAM's by our DFT code. DD-RSH-CAM's share of exact exchange falls from 100% at short range to 30% at long range, which is the inverse of the crystal's electronic permittivity, and is half way between at 0.3 Å.", "Where Mo has a partly filled d or f shell, its levels are less sure, since its structures and spins come from semilocal functionals, and a hybrid too can misplace such a shell.", "Each charge's spin was chosen at a k-point that splits degenerate levels, and in PBEsol unless another came close there, so a higher one may be the true one. Only the nearest neighbours are listed, so longer bonds may be left out.", "The remaining notes are on the crystal's structure and ground state.", "The gap in r²SCAN is typically 20 to 30% too narrow, by our tests."], "caution": "Some of these results are doubtful; see the notes after them.", "structure": {"cell": {"a": 5.783, "c": 21.291}, "sites": [["Ba", "3a", 0, 0, 0], ["Ba", "6c", 0, 0, 0.2061], ["As", "6c", 0, 0, 0.4071], ["O", "6c", 0, 0, 0.3279], ["O", "18h", 0.1595, 0.8405, 0.5659]], "relaxed_in": "r²SCAN", "starting_structure": "a measured one from the Crystallography Open Database"}, "values": {"host_band_gap_eV": 8.31, "stable_charges": [1, 0, -1], "transition_levels": [{"charges": "+1/0", "above_valence_band_eV": 5.51, "below_conduction_band_eV": 2.8}, {"charges": "0/-1", "above_valence_band_eV": 6.79, "below_conduction_band_eV": 1.53}]}, "ground_state": {"method": "r²SCAN", "program": "our DFT code", "energy_above_hull_meV_per_atom": 0, "magnetic_order": "none"}, "notes_on_the_results": {"notes": ["As the Fermi level rises through the gap, the defect's charge goes from +1 to 0, then −1. (+1/0) lies 5.51 eV above the valence-band top and 2.80 eV below the conduction-band bottom. (0/−1) lies 6.79 eV above the valence-band top and 1.53 eV below the conduction-band bottom.", "Counting from the valence-band top, the study from r²SCAN's energies, in HSE06's gap of 6.3 eV, has (+1/0) at 4.56 eV; (0/−1) at 5.40 eV. That puts (+1/0) 1.72 eV and (0/−1) 0.88 eV below HSE06's conduction-band bottom.", "At a charge of +1, it has 4 O at 1.77 Å, where As had 4 O at 1.69 Å. At a charge of 0, with one unpaired electron and 82% of the atoms' spin on one Mo, it has 4 O at 1.81 to 1.84 Å, where As had 4 O at 1.69 Å. At a charge of −1, it has 4 O at 1.85 to 1.90 Å, where As had 4 O at 1.69 Å, and one O atom has moved 1.0 Å off its site.", "At a charge of −1, DD-RSH-CAM leaves a force of 1.1 eV/Å, net of any in the perfect cell, on an atom, so that state might gain up to some tenths of an eV by relaxing.", "In the study in r²SCAN, the last electron at a charge of −1 is bound hardly more deeply, if at all, than one that traps itself in the perfect crystal, which gains 0.97 eV with its self-interaction avoided. So it may belong or pass to the host, and that charge may not be stable. In our tests on nine oxides of Zn, Cd or main-group metals, DD-RSH-CAM's gap was always wider than the measured one, by 0.7 eV on average. So this gap may be too wide, and levels may lie nearer one edge or both than is given."]}, "run_times": {"this_property": ["Our DFT code, r²SCAN DFPT permittivity and Born charges with their ground state (13 atoms, 4×4×4 k-mesh, further k-points of its own for the field's response): 12 s on 16 vCPUs (AMD EPYC).", "Our DFT code, RPA@r²SCAN dielectric matrix at one q-point with its ground state (13 atoms, 4 k-points, 858 empty bands, 150 eV screening cutoff): 13 s on 16 vCPUs (AMD EPYC).", "Our DFT code, DD-RSH-CAM single point (13 atoms, 25 k-points): 21 s on 16 vCPUs (AMD EPYC).", "Our DFT code, DD-RSH-CAM's screened stand-in single point with band energies (13 atoms, 25 k-points, bands at 1 k-point): 29 s on 16 vCPUs (AMD EPYC).", "Our DFT code, r²SCAN single point (13 atoms, 4×4×4 k-mesh): 7 s on 4 vCPUs (AMD EPYC).", "Our DFT code, HSE06 single point with band energies (13 atoms, 25 k-points, bands at 1 k-point): 20 s on 16 vCPUs (AMD EPYC).", "Our DFT code, r²SCAN single point with band energies (13 atoms, 108 k-points, bands at 4 k-points): 11 s on 4 vCPUs (AMD EPYC).", "Our DFT code, r²SCAN DFPT Γ-point phonons, permittivity and Born charges with their ground state (13 atoms, 4×4×4 k-mesh, further k-points of its own for the field's response): 24 s on 16 vCPUs (AMD EPYC).", "pydefect, finite-size charge corrections, 13 runs: 2 to 4 s each on 4 vCPUs, summing to 35 s.", "Its runs, timed or not, include those on the perfect crystal, and the semilocal search for the defect's structures."]}}